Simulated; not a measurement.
{"formula": "MnSnS4", "space_group": "P2/m", "property": "band gap", "method": {"name": "HSE06, without phonons or spin–orbit coupling, but for the values that name the coupling", "program": "dft", "known_error": "In our tests on 44 magnetic insulators of 3d metals, HSE06 missed the measured gap, mostly an edge of absorption, by 0.7 eV on average, and was usually too wide."}, "notes": ["Whether the gap is direct is judged in the zone of the magnetic cell, which is twice as large as the crystal's primitive cell and folds its bands.", "HSE06 can hold up moments and open a false gap in a compound that is really a metal, as many with one d electron or a mixed valence are.", "That is with the moments along c, and is only an estimate, since a magnet's band edges may be other states in the two methods.", "The remaining notes are on the crystal's structure and ground state.", "r²SCAN+rVV10 can choose the wrong magnetic order, or give one to a crystal that really has none."], "structure": {"cell": {"a": 6.118, "b": 3.535, "c": 5.741, "beta": 90.24}, "sites": [["Mn", "1a", 0, 0, 0], ["Sn", "1e", 0.5, 0.5, 0], ["S", "2m", 0.3141, 0, 0.2472], ["S", "2n", 0.1447, 0.5, 0.7681]], "relaxed_in": "r²SCAN+rVV10", "starting_structure": "a calculated one from the Alexandria database"}, "values": {"band_gap_eV": 0.83, "gap_type": "indirect", "least_direct_gap_eV": 1.1, "band_gap_with_spin_orbit_eV": 0.83}, "ground_state": {"method": "r²SCAN+rVV10", "program": "dft", "energy_above_hull_meV_per_atom": 46, "band_gap_eV": 0.45, "band_gap_with_spin_orbit_eV": 0.44, "magnetic_order": "antiferromagnetic"}, "notes_on_the_results": {"notes": ["Spin–orbit coupling doesn't change the gap in r²SCAN+rVV10 on this structure, and so is taken not to change HSE06's."]}, "run_times": {"this_property": ["HSE06 single point with band energies (12 atoms, 30 k-points, bands at 7 k-points, spin-polarised): 33 s on 16 vCPUs (AMD EPYC).", "PBEsol+U single point, 6 runs (12 atoms, 12 k-points, spin-polarised): 7 to 11 s each on 4 vCPUs (AMD EPYC), summing to 51 s.", "PBEsol+U search for the lowest filling of the orbitals (12 atoms, 12 k-points, spin-polarised, light settings): 4 s on 4 vCPUs (AMD EPYC).", "HSE06 single point with band energies (12 atoms, 30 k-points, bands at 7 k-points, spin-polarised): 3.7 min on 16 vCPUs (AMD EPYC).", "Together these used 72 vCPU-minutes."]}}